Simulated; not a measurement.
{"formula": "KIr(HF2)F4", "space_group": "P1", "property": "relaxed structure and formation energy", "method": {"name": "r²SCAN", "program": "Our DFT code, and our DFT code for spin–orbit coupling, in r²SCAN's locally collinear form", "known_error": "On oxides and halides in our tests, it missed measured formation enthalpies by 0.07 eV per atom and volumes by 1% on average. Its competing phases and elements may have used any of our builds. Put on one zero, their energies agreed within 0.13 meV per atom in nine of ten, but about one magnetic run in fifty ended in another state."}, "notes": ["A learned potential took the relaxation's first steps, and DFT finished it. No distortion of lower symmetry was looked for, except any that an order of spins or orbitals brings, so the crystal may be unstable against one.", "The values with spin–orbit coupling rest on a further run, with no atom moved and the spins started along c. All the others leave it out. In our tests on six compounds, our DFT code and VASP differed by 0.01 eV per atom on average in the coupling's effect on the formation energy.", "The hull is built from a list of measured and predicted phases of these elements, in the same method. Most of those were relaxed by a learned potential and then loosely by DFT, which in a few left the potential's cell as it was.", "In our tests the cohesive energies of 22 transition metals missed by 0.4 eV per atom on average, and a compound carries its elements' errors in proportion.", "A label such as F1 counts that element's sites, in the structure's order.", "The formation energy is relative to bcc K, fcc Ir, H₂ molecules and F₂ molecules.", "Our list of phases has no other structure of this formula, so none was compared.", "The magnetic orders were compared without spin–orbit coupling, which is strong on Ir, and can change which is lowest.", "r²SCAN can choose the wrong magnetic order, or give one to a crystal that really has none."], "caution": "Some of these results are doubtful; see the notes after them.", "values": {"formation_energy_eV_per_atom": -2.018, "energy_above_hull_meV_per_atom": 27, "cohesive_energy_eV_per_atom": 3.75, "band_gap_eV": 0.89, "gap_is_direct": true, "least_direct_gap_eV": 0.89, "density_g_per_cm3": 4.47, "volume_Å3_per_atom": 14.3, "magnetic_order": "ferromagnetic", "kind_of_order_is_decided_in_this_method": false, "net_moment_μB_per_formula_unit": 1.0, "formation_energy_with_spin_orbit_eV_per_atom": -2.039, "band_gap_with_spin_orbit_eV": 0.85, "dimensions_of_bonding": 3, "is_polar": true, "nearest_neighbours_Å": {"H–F": 1.11, "Ir–F": 1.91, "K–F": 2.66}, "neighbours": {"K": "10 F at 2.66 to 3.32 Å [2 more F at 3.85 to 3.89 Å]", "Ir": "6 F at 1.91 to 2.01 Å [IrF₆ octahedron]", "H": "2 F at 1.11 and 1.17 Å (177° apart)", "F1": "1 H at 1.11 Å, 1 Ir at 2.01 Å and 1 K at 2.94 Å", "F2": "1 H at 1.17 Å, 1 Ir at 2.00 Å and 2 K at 3.03 Å", "F3": "1 Ir at 1.92 Å and 2 K at 2.66 and 3.32 Å", "F4": "1 Ir at 1.91 Å and 1 K at 2.70 Å", "F5 and F6": "1 Ir at 1.92 Å and 2 K at 2.67 to 2.99 Å"}, "shortest_distances_of_other_pairs_Å": {"K–Ir": 3.6}, "lowest_mixture_of_other_formulas": [{"formula": "K2IrH2F8", "space_group": "P2_1/c", "share_of_atoms": 0.481, "formation_energy_eV_per_atom": -2.205, "structure_is_by_analogy": true}, {"formula": "KIrF6", "space_group": "R-3", "share_of_atoms": 0.296, "formation_energy_eV_per_atom": -2.138, "structure_is_by_analogy": true}, {"formula": "IrF3", "space_group": "R-3c", "share_of_atoms": 0.148, "formation_energy_eV_per_atom": -1.534, "structure_is_from": "the Materials Project"}, {"formula": "HF", "space_group": "Cmc2_1", "share_of_atoms": 0.074, "formation_energy_eV_per_atom": -1.647, "structure_is_from": "our own calculations"}], "energy_above_that_mixture_meV_per_atom": 27}, "structure": {"cell": {"a": 5.006, "b": 5.476, "c": 5.393, "alpha": 91.67, "beta": 95.72, "gamma": 118.59}, "sites": [["K", "1a", 0, 0, 0], ["Ir", "1a", 0.8174, 0.3827, 0.5447], ["H", "1a", 0.3195, 0.8748, 0.5397], ["F", "1a", 0.1442, 0.711, 0.3981], ["F", "1a", 0.4952, 0.0538, 0.6903], ["F", "1a", 0.5778, 0.2533, 0.2212], ["F", "1a", 0.6341, 0.6053, 0.627], ["F", "1a", 1.0064, 0.1591, 0.4742], ["F", "1a", 1.062, 0.5101, 0.8673]], "relaxed_in": "r²SCAN", "before_relaxation": {"source": "a calculated one from the Alexandria database", "space_group": "P1", "cell": {"a": 5.2, "b": 5.364, "c": 5.86, "alpha": 91.01, "beta": 93.41, "gamma": 118.14}, "sites": [["K", "1a", 0, 0, 0], ["Ir", "1a", 0.7375, 0.4007, 0.5176], ["H", "1a", 0.2441, 0.8947, 0.5173], ["F", "1a", 0.0879, 0.7215, 0.3849], ["F", "1a", 0.3909, 0.0756, 0.6498], ["F", "1a", 0.5115, 0.3743, 0.233], ["F", "1a", 0.6231, 0.6567, 0.6628], ["F", "1a", 0.8527, 0.1415, 0.3792], ["F", "1a", 0.9681, 0.4346, 0.8028]]}}, "notes_on_the_results": {"notes": ["Another state ties with parallel spins, which are shown by convention.", "The lowest orders that were compared lie within 1 meV per magnetic atom of each other, so in this method the crystal would order only below about 10 K, if at all, unless other pairs of spins couple more strongly.", "The crystal's relaxation moved far from the starting structure.", "The magnetic order is undecided, since the lowest states are too close to rank with confidence.", "The gap depends on the order: in r²SCAN and on the same k-points, another state, with opposed spins and no net moment, has a gap that is 0.08 eV wider.", "The band gap is direct, at the zone-boundary point k = (−0.5, 0.5, 0.5). Both edges of the gap belong to the minority spin. Here k is in the reciprocal axes of the conventional cell.", "Without a U, the gap in r²SCAN of a compound with moments on an open d shell can be several times too narrow.", "The two runs' gaps are 0.88 eV with the coupling and 0.91 eV without it, and the gap that is given adds that change to the ground state's own. The spins' common axis was held where it started, and another may be lower in energy.", "With spin–orbit coupling, Ir's spin density can point many ways within each atom, and r²SCAN has no unique form for that. The run with it takes the locally collinear form, which follows the spin's direction at each point. The gap and Ir's spin can depend strongly on that choice, and on the code. The projected form, which is our DFT code's default and takes only the spin along one axis, tends to give narrower gaps, and the multicollinear form wider ones. None is known to be the most accurate. We haven't tested this form's energies or densities of states against another code."]}, "run_times": {"relaxation_and_ground_state": ["The learned potential PET-MAD, first guess at the structure, which DFT may not use (9 atoms): 9 s on 4 vCPUs (AMD EPYC).", "Our DFT code, r²SCAN single point, 2 runs (9 atoms): 14 s (150 k-points, light settings) and 24 s (80 k-points, spin-polarised) on 4 vCPUs (Intel Xeon).", "Our DFT code, r²SCAN single point, 23 runs (spin-polarised): from 6 s (9 atoms, 180 k-points, light settings) to 35 s (18 atoms, 192 k-points) on 16 vCPUs, summing to 4.9 min.", "Our DFT code, r²SCAN relaxation, 4 runs (spin-polarised): from 10 s (9 atoms, 150 k-points, 2 steps) to 70 s (9 atoms, 168 k-points, 11 steps) on 16 vCPUs (Intel Xeon), summing to 2.4 min.", "Our DFT code, r²SCAN single point with band energies, 2 runs (9 atoms, 384 k-points, spin-polarised): 25 s (bands at 46 k-points) and 57 s (bands at 485 k-points) on 16 vCPUs (Intel Xeon).", "Our DFT code, r²SCAN single point with band energies (9 atoms, 120 k-points, bands at 19 k-points, spin-polarised): 42 s on 4 vCPUs (Intel Xeon).", "Our DFT code, r²SCAN+SOC single point with band energies (9 atoms, 120 k-points, bands at 19 k-points, with a search for the band edges over many further k-points): 6.8 min on 4 vCPUs (Intel Xeon).", "Together these used 2.9 vCPU-hours."]}}